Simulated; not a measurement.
{"formula": "BSe", "space_group": "P-3m1", "property": "refractive index and optical absorption", "method": {"name": "r²SCAN+rVV10 by independent particles, moved to HSE06's gap, without excitons, local fields, phonons or spin–orbit coupling", "program": "dft", "known_error": "In our tests on 54 crystals with direct gaps over 1.2 eV, it missed the refractive index measured below the gap by 3% on average, while Abbe numbers were about a quarter too high, and absorption near the edge was often only half the measured."}, "notes": ["Local fields would lower the index and the absorption most for light polarised perpendicular to its layers. In our tests on four layered semiconductors, that index less the one within the layers was 0.2 to 0.6 too high, so a large birefringence may be half the real one, and a small one many times too small or of the wrong sign.", "The onsets share the error of HSE06's gap. In our tests on 150 semiconductors to which it gave 1 to 4 eV, HSE06 missed the measured gap by 0.3 eV on average, and was up to about 1 eV too narrow in ionic ones.", "Coordinates of k are in the reciprocal axes of the conventional cell.", "The remaining notes are on the crystal's structure and ground state.", "The gap in r²SCAN+rVV10 is typically 20 to 30% too narrow, by our tests."], "values": {"refractive_index_at_long_wavelengths": 2.57, "electronic_permittivity": 6.61, "refractive_index_at_589_nm": 2.69, "refractive_index_at_589_nm_by_polarisation": {"across c": 2.85, "along c": 2.33}, "birefringence_at_long_wavelengths": 0.456, "birefringence_at_589_nm": 0.513, "abbe_number": 19, "onset_of_direct_absorption_at_1_per_μm_eV": 3.97, "onset_above_band_gap_eV": 1.23, "onset_of_direct_absorption_at_10_per_μm_eV": 4.18, "direct_absorption_at_589_nm_per_μm": 0, "efficiency_of_an_ideal_solar_cell_0.5_μm_thick_by_direct_absorption_percent": 0.0}, "structure": {"cell": {"a": 3.256, "c": 7.17}, "sites": [["B", "2c", 0, 0, 0.1172], ["Se", "2d", "1/3", "2/3", 0.2454]], "relaxed_in": "r²SCAN+rVV10", "starting_structure": "a calculated one from the Alexandria database"}, "ground_state": {"method": "r²SCAN+rVV10", "program": "dft", "energy_above_hull_meV_per_atom": 15, "magnetic_order": "none"}, "notes_on_the_results": {"notes": ["Every transition is moved up by 0.69 eV, which makes the least direct gap 3.97 eV, as in HSE06. The band gap in HSE06 is 2.74 eV, and without phonons nothing is absorbed between the two.", "The transition across r²SCAN+rVV10's least direct gap, at a point near k = (0.1, 0, 0.46), is allowed: its Kane energy 2|p|²/m is 1.10 eV, as a mean over polarisations (1.5 across c and 0.28 along c).", "Up to 11 eV, the mean ε₂, smoothed by 0.1 eV, has peaks of 9.3 at 5.2 eV, 18 at 6.6 eV, 16 at 7.3 eV and 4.8 at 10.6 eV.", "Sunlight (AM1.5G) offers 3.6 mA/cm² above the band gap of 2.74 eV, of which a film 500 nm thick on a mirror, with no reflection at its front, absorbs 0.0 by direct transitions. With only the radiative loss of a perfect absorber with that gap, a film's efficiency would be 0.0%. With so indirect a gap a real film also absorbs with a phonon's help, as silicon does, and could be far more efficient.", "The remaining notes are on the crystal's structure and ground state.", "The crystal's relaxation began in space group C2/m with 4 atoms in the primitive cell, and ended within 0.03 Å of the higher symmetry of space group P-3m1.", "The crystal lies 15 meV per atom above another structure of this formula, one from our own calculations in space group C2/m."]}, "run_times": {"this_property": ["HSE06 single point with band energies (4 atoms, 144 k-points, bands at 8 k-points): 11 s on 16 vCPUs (AMD EPYC).", "r²SCAN+rVV10 single point with independent-particle optics (4 atoms, 243 k-points, 34 bands, k·p interpolation between the k-points): 17 s on 4 vCPUs (AMD EPYC).", "r²SCAN+rVV10 single point with independent-particle optics (4 atoms, 243 k-points, 1 k-point for the optics, 8 empty bands): 7 s on 4 vCPUs (AMD EPYC).", "Together these used 4.5 vCPU-minutes."]}}